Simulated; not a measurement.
{"formula": "Sm2(CN2)3", "space_group": "C2/m", "property": "surface energy and band edges", "of": {"face": "(1 1 0)", "termination": "CN2, with Sm at 0.72 Å beneath it as cut"}, "method": {"name": "r²SCAN on a slab, with HSE06 for the band edges that are marked so", "program": "our DFT code", "known_error": "In our tests on ten faces, ionisation energies were on average 0.4 eV off in HSE06 and 0.8 in r²SCAN, and up to 1.1 and 1.7 too low (MgO), and seven faces' affinities 0.3 and 0.4 eV off on average, and up to 0.9 and 1.2; the surface energy is untested."}, "notes": ["The band edges are the crystal's own, and leave out the face's states in the gap.", "The cut breaks 10.1 Sm–N (2.49 to 2.51 Å) bonds per nm², for the two new faces together.", "The band edges leave out the 4f levels of Sm, which may really lie in the gap and set the ionisation energy or the affinity.", "The slab is bare and stoichiometric. A learned potential (PET-OMat) chose its cut and starting positions, from which r²SCAN relaxed it, with its middle held. A reconstruction may have been missed.", "The remaining notes are on the crystal's structure and ground state.", "Sm is calculated as trivalent, with its 4f electrons held in the core, so their moment and levels are left out. Its PAW file is pslibrary's, regenerated with an added f projector that was set by agreement with VASP.", "Sm's empty 4f level may really lie below the conduction band, and narrow the gap.", "The gap in r²SCAN is usually too narrow, unless a real 4f level lies inside it."], "caution": "The crystal's structure or ground state is in some doubt; see the notes after the results.", "structure": {"cell": {"a": 14.609, "b": 3.891, "c": 5.284, "beta": 96.07}, "sites": [["Sm", "4i", 0.1345, 0, 0.5722], ["C", "2a", 0, 0, 0], ["C", "4i", 0.3281, 0, 0.9048], ["N", "4i", 0.0114, 0, 0.2327], ["N", "4i", 0.3104, 0, 0.67], ["N", "4i", 0.3426, 0, 0.1345]], "relaxed_in": "r²SCAN", "starting_structure": "a calculated one from the Materials Project", "slab": {"atoms": 55, "thickness_A": 18.8, "surface_cell": {"a": 5.28, "b": 7.56, "gamma": 95.9}}}, "values": {"surface_energy_J_per_m2": 0.74, "ionisation_energy_eV": 5.84, "electron_affinity_eV": 3.05, "ionisation_energy_hse06_eV": 6.35, "electron_affinity_hse06_eV": 2.78, "gap_at_face_eV": 2.66, "filled_surface_states_above_valence_top_eV": 0.13, "tensile_surface_stress_averaged_over_directions_N_per_m": -0.1, "outer_atoms_move_out_from_slab_middle_A": {"N": {"least": -0.21, "greatest": -0.05}, "C": -0.12}}, "ground_state": {"method": "r²SCAN", "program": "our DFT code", "energy_above_hull_meV_per_atom": 0, "magnetic_order_without_4f_moments": "none"}, "notes_on_the_results": {"notes": ["The remaining notes are on the crystal's structure and ground state.", "Learned potentials relaxed some other structures of this formula and put them higher, and DFT didn't calculate them, so one may still be lower."]}, "run_times": {"this_property": ["The learned potential PET-OMat, first guess at the structure, which DFT may not use (11 atoms): 11 s on 4 vCPUs (AMD EPYC).", "The learned potential PET-OMat, screening and relaxations of candidate slabs, 3 runs (at most 128 atoms): from 1.7 min (1 face) to 5.5 min (14 faces) on 16 vCPUs (AMD EPYC), summing to 9.1 min.", "Our DFT code, r²SCAN relaxation in a fixed cell (22 atoms, 20 k-points, cell with vacuum, 5 steps): 20 s on 4 vCPUs (AMD EPYC 9R45).", "Our DFT code, r²SCAN relaxation in a fixed cell, 5 runs (cell with vacuum): from 13 s (33 atoms, 20 k-points, 4 steps) to 41 s (66 atoms, 8 k-points, 7 steps) on 16 vCPUs, summing to 2.4 min.", "Our DFT code, r²SCAN single point, 7 runs: from 8 s (11 atoms, 96 k-points) to 22 s (66 atoms, 3 k-points, cell with vacuum) on 4 vCPUs, summing to 92 s.", "Our DFT code, r²SCAN single point, 5 runs (cell with vacuum): from 10 s (33 atoms, 24 k-points) to 21 s (66 atoms, 8 k-points) on 16 vCPUs, summing to 77 s.", "Our DFT code, r²SCAN single point with band energies, 3 runs (cell with vacuum): from 24 s (33 atoms, 24 k-points, bands at 33 k-points) to 59 s (99 atoms, 8 k-points, bands at 22 k-points) on 16 vCPUs (AMD EPYC), summing to 1.9 min.", "Our DFT code, r²SCAN single point with band energies, 2 runs (11 atoms, bands at 1 k-point): 6 s (72 k-points) and 6 s (48 k-points) on 4 vCPUs (AMD EPYC).", "Our DFT code, HSE06 single point with band energies (11 atoms, 72 k-points, bands at 3 k-points): 52 s on 16 vCPUs (AMD EPYC).", "Our DFT code, HSE06 single point, 3 runs (cell with vacuum): from 70 s (22 atoms, 12 k-points) to 6.8 min (66 atoms, 3 k-points) on 16 vCPUs (AMD EPYC), summing to 12 min.", "Together these used 7.5 vCPU-hours.", "These runs were for 3 cuts of its faces together."]}}